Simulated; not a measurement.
{"formula": "CuC6N2H4SCl", "space_group": "Ima2", "property": "Pockels effect", "method": {"name": "r²SCAN perturbation theory for χ⁽²⁾, the Raman tensors and the Born charges, and r²SCAN+rVV10 finite displacements for the vibrations at Γ, in a clamped cell at 0 K and at low optical frequency", "program": "The DFT code, with our own scripts for combining those by Veithen, Gonze and Ghosez's formula", "known_error": "In our only test against measurement of such a halide of Cu, CuCl's r had the wrong sign."}, "notes": ["The remaining notes are on the crystal's structure and ground state.", "r²SCAN binds monovalent Cu in halides too weakly against divalent Cu and the metal, by 0.3 to 0.5 eV for each Cu atom in our tests against measurement. So it makes the real CuCl, CuBr and CuI unstable, and halides with less Cu too stable.", "r²SCAN+rVV10 puts Cu's and Ag's filled d levels too high, so such a compound's gap is typically 0.6 to 1.1 eV too narrow, and can close."], "structure": {"cell": {"a": 12.108, "b": 3.728, "c": 15.456}, "sites": [["Cu", "4a", 0, 0, 0], ["C", "8c", 0.1323, 0.2376, 0.3085], ["C", "8c", 0.191, 0.1227, 0.8794], ["C", "8c", 0.1914, 0.0973, 0.2408], ["N", "8c", 0.1474, 0.5238, 0.4518], ["H", "8c", 0.043, 0.2559, 0.8082], ["H", "8c", 0.1472, -0.0135, 0.186], ["S", "4b", 0.25, 0.6522, 0.5137], ["Cl", "4a", 0, 0, 0.5948]], "relaxed_in": "r²SCAN+rVV10", "starting_structure": "a measured one from the Crystallography Open Database"}, "values": {"largest_r_pm_per_V": null, "largest_n3r_pm_per_V": null, "largest_n3r_over_the_permittivity_along_the_field_pm_per_V": null}, "ground_state": {"method": "r²SCAN+rVV10", "program": "dft", "energy_above_hull_meV_per_atom": 294, "magnetic_order": "none"}, "notes_on_the_results": {"notes": ["This run failed a check, so its figures are only in these notes, as calculated, and aren't given as values. The crystal has Cu with Cl or Br, and its gap in r²SCAN is under 2 eV. In our tests r²SCAN made the susceptibilities of CuCl and CuBr a quarter larger than HSE06 did, which by Miller's rule doubles χ⁽²⁾.", "The electrons' response keeps r²SCAN's own gap, which is about 0.8 eV on its k-mesh, though a mesh can miss the band edges. The cell is clamped, as above its acoustic resonances, so the part that a piezoelectric strain adds is left out.", "r in pm/V, with its electrons' and its ions' parts in brackets, and x, y and z along a, b and c: r₅₁ = −16.3 (−12.3, −3.95), r₁₃ = −9.77 (−7.62, −2.16), r₃₃ = +5.11 (+3.53, +1.58), r₂₃ = −4.01 (−1.63, −2.38), r₄₂ = −1.12 (−1.27, +0.15), and symmetry gives the rest.", "The largest coefficient for any polarisation of the light and direction of the field is 16.5 pm/V, for light polarised at θ = 47° from z and φ = 0° from x, and a field at θ = 80° from z and φ = 0° from x. The clamped permittivity along that field is 8.65.", "Of that coefficient, taken as positive, the electrons give +12.5 pm/V and the ions +3.95. The ions' largest parts come from the vibrations at 32 cm⁻¹ (+1.47 pm/V, with its kinetic energy 54% on Cu, 18% on Cl and 17% on C), 175 cm⁻¹ (+1.45 pm/V, with 76% on Cl and 17% on Cu) and 62 cm⁻¹ (+0.60 pm/V, with 36% on C, 23% on Cl, 13% on S and 11% on N). With the force constants stiffer by an assumed error of 0.06 eV/Å², the largest r would be about 15.5 pm/V. With them as much softer, it could change far more.", "The electrons' refractive index n at low frequency is 2.544 for light polarised along a, 1.768 along b and 1.999 along c. A field E changes the refractive index n by −n³rE/2.", "The product n³r reaches 204 pm/V, for light polarised at θ = 61° from z and φ = 0° from x, and a field at θ = 66° from z and φ = 0° from x. There n is 2.377 and r is 15.2 pm/V, of which the electrons give +11.6 pm/V and the ions +3.58. The ions' largest parts come from the vibrations at 32 cm⁻¹ (+1.16 pm/V, with its kinetic energy 54% on Cu, 18% on Cl and 17% on C) and 175 cm⁻¹ (+1.14 pm/V, with 76% on Cl and 17% on Cu). With the force constants stiffer by an assumed error of 0.06 eV/Å², the r in the largest n³r would be about 14.4 pm/V. With them as much softer, it could change far more.", "The ratio of n³r to the clamped permittivity along the field reaches 35.6 pm/V, for light polarised along a and a field along c. There n is 2.544, the clamped permittivity is 4.53, and r is 9.77 pm/V, of which the electrons give +7.62 pm/V and the ions +2.16. The ions' largest parts come from the vibrations at 193 cm⁻¹ (+1.02 pm/V, with its kinetic energy 78% on Cl and 18% on Cu) and 102 cm⁻¹ (+0.71 pm/V, with 62% on C and 22% on S).", "The groups that contain hydrogen are held in one orientation here. In a real crystal such groups often turn or are disordered, which can average their share of the effect away. Copper's filled 3d levels lie too high in r²SCAN, which often makes the gap far too narrow, so the electrons' response may be several times too large.", "The remaining notes are on the crystal's structure and ground state.", "Its volume ends 6% smaller than in the measured structure from which it began. The calculation leaves out thermal and zero-point expansion."]}, "run_times": {"this_property": ["r²SCAN DFPT Raman tensors and χ⁽²⁾ with their ground state (30 atoms, 24 k-points, further k-points of its own for the field's response): 3.0 min on 16 vCPUs (Intel Xeon).", "r²SCAN+rVV10 finite-difference Γ-point phonons with their ground state, 2 runs (30 atoms): 6.2 min (81 k-points) and 21 min (324 k-points) on 16 vCPUs (AMD EPYC).", "r²SCAN DFPT permittivity and Born charges with their ground state (30 atoms, 81 k-points, further k-points of its own for the field's response): 29 s on 16 vCPUs (AMD EPYC).", "Together these used 8.3 vCPU-hours."]}}